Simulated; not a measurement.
{"formula": "CsNa(ClO3)2", "space_group": "C2/c", "property": "spin–orbit splittings at the band edges", "method": {"name": "r²SCAN with spin–orbit coupling", "program": "dft", "known_error": "In our tests on 11 semiconductors with no atom heavier than tellurium, r²SCAN's split-off energies were typically 5% under the measured ones (in Carrier and Wei, arXiv:cond-mat/0403409), while its gaps are usually too narrow, and its spin splittings have had only one test against measurement (Sakano et al., arXiv:1205.3005)."}, "notes": ["The bands, and so the gap, were made self-consistent with spin–orbit coupling, with no atom moved.", "The crystal has an inversion, which with time reversal keeps every level twofold, so no band's spins are split.", "The remaining notes are on the crystal's structure and ground state.", "The gap in r²SCAN is typically 20 to 30% too narrow, by our tests."], "values": {"r²SCAN_gap_without_the_coupling_eV": 5.81, "r²SCAN_gap_with_the_coupling_eV": 5.81, "valence_top_at": "Γ", "conduction_bottom_at": "Γ", "valence_spin_splitting_meV": 0, "valence_spin_splitting_coefficient_α_eV_Å": 0, "conduction_spin_splitting_meV": 0, "conduction_spin_splitting_coefficient_α_eV_Å": 0}, "structure": {"cell": {"a": 8.851, "b": 12.798, "c": 7.123, "beta": 109.47}, "sites": [["Cs", "4e", 0, 0.1613, 0.25], ["Na", "4e", 0, 0.526, 0.25], ["Cl", "8f", 0.2342, 0.1115, 0.8243], ["O", "8f", 0.0891, 0.3881, 0.0601], ["O", "8f", 0.1959, 0.2105, 0.7122], ["O", "8f", 0.2122, 0.0249, 0.6759]], "relaxed_in": "r²SCAN", "starting_structure": "a calculated one from the Alexandria database"}, "ground_state": {"method": "r²SCAN", "program": "dft", "energy_above_hull_meV_per_atom": 135, "magnetic_order": "none"}, "notes_on_the_results": {"notes": ["Without the coupling, neither edge is a threefold level that lies clear of the other bands, so no split-off energy is given."]}, "run_times": {"this_property": ["r²SCAN+SOC single point with band energies (20 atoms, 24 k-points, with a search for the band edges over many further k-points): 20 s on 16 vCPUs (Intel Xeon)."]}}